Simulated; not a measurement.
{"material": "La2B3Br", "space_group": "P-6m2 (187)", "method": "Plane-wave PAW DFT in our DFT code, on a perfect, fully ordered crystal, which may really be disordered, or stable only at another pressure or temperature. The main method, r²SCAN, relaxed it at 0 K within its space group, and searched its primitive cell for a lower electronic or magnetic state. Its Fermi surface is in r²SCAN, PBEsol, LAK (the meta-GGA of Lebeda, Aschebrock and Kümmel), HSE06 and r²SCAN with spin–orbit coupling, all from that structure and any moments, with no further search. Spin–orbit coupling is left out unless it's named. The interpolated bands were cut into sheets at a row of energies, for a thermal mean at 295 K, and Chambers's formula was summed over the electrons' semiclassical orbits on them, without magnetic breakdown. Except in any section on phonons, the scattering isn't calculated. Every state is assumed to have either the same mean free path λ or the same relaxation time, whose size then cancels from the weak-field Hall coefficient. In r²SCAN, PBEsol, LAK, HSE06 and r²SCAN with spin–orbit coupling the sheets are the program's coarser ones, since the run with the usual ones failed. The Hall tensors for assumed scattering in r²SCAN, PBEsol, LAK, HSE06 and r²SCAN with spin–orbit coupling, at 295 K, and any bands' parts of them, come instead from further runs, in which our own code summed the weak-field limit of Chambers's formula over the sheets' triangles, with no orbits. Those sheets were cut at the usual accuracy.", "definitions": "The Hall tensor R is that of E = (R B) × J, and is negative for electrons. Its mean is a third of its trace. The Hall density is 1/|eR|, from that mean, and counts the carriers only for a single round pocket. ρλ is the resistivity times an equal path, and its mean is that of the mean conductivity. The Hall mobility is the size of the mean R over the mean resistivity, so in an anisotropic metal it mixes directions. It's left out where the anisotropy is extreme, or puts it above the mobility for every choice of axes. The ballistic conductance is per area of the named plane. x lies along a, y in the plane of a and b, and z at right angles to both.", "tests": "Our tests, as shares of a Hall tensor's largest component (or of 0.5e-10 m³/C, if that is more), for assumed scattering: in the main method, finer meshes and sheets moved about 4,000 metals' tensors at 0 K by a median 0.3%, about one in 100 by over 10%, and the worst by 56%. Our own sum over the triangles stands in for the orbits where the usual sheets failed, where ρλ differs over tenfold between directions, or where the tensors at 0 and 295 K lie very far apart. In PBEsol, VASP with BoltzTraP2 repeated 131 cells of up to 8 atoms within a median 2.5% for equal paths and 5% for equal times, though a tenth were over about 20% off, and the worst 73%. The finer settings moved the mean transverse magnetoresistance at 100 T nm by a median 0.3% of itself and up to 20%, where it's over 0.001%. HSE06's k-mesh is twice as coarse as the others', and neither it nor the phonons' meshes were tested.", "lab_check": "Our Hall coefficients missed their lab check, which was fixed beforehand for equal paths. In 15 nonmagnetic compounds at room temperature, two of them silicides and none an aluminide, the main method's differed from the measured ones by a median 59%, with one sign wrong, and 5 of 14 elements' signs were wrong too. For equal times the compounds' differed by 57%, with no sign wrong. With the phonons' own scattering they differed by 39%, with no sign wrong, in the 14 that gave a value. Most of the measurements are of films or were read off figures, and three doubtful ones were left out. Other studies of three of our worst misses, which we looked for only afterwards, differ from those used by up to tenfold and lie nearer to ours, so these figures may overstate our errors up to twofold.", "doubts": ["Some of these results are doubtful; see the notes after them."], "with_the_phonons'_scattering": "Its phonons weren't calculated, so its stability is unchecked too.", "Hall_coefficient_at_295_K_for_assumed_scattering_1e-10_m3_C": {"r²SCAN": {"equal_mean_free_paths": {"field along a": -7.93, "field along c": 2.06, "mean": -4.6}, "equal_relaxation_times": {"field along a": 3.6, "field along c": 28.1, "mean": 11.8}}, "PBEsol": {"equal_mean_free_paths": {"field along a": -7.63, "field along c": 3.27, "mean": -4.0}, "equal_relaxation_times": {"field along a": 1.97, "field along c": 24.8, "mean": 9.58}}, "LAK": {"equal_mean_free_paths": {"field along a": -8.71, "field along c": 1.91, "mean": -5.17}, "equal_relaxation_times": {"field along a": 4.39, "field along c": 31.4, "mean": 13.4}}, "HSE06": {"equal_mean_free_paths": {"field along a": -7.34, "field along c": 7.09, "mean": -2.53}, "equal_relaxation_times": {"field along a": 6.88, "field along c": 36.7, "mean": 16.8}}, "r²SCAN with spin–orbit coupling": {"equal_mean_free_paths": {"field along a": -8.75, "field along c": 1.99, "mean": -5.17}, "equal_relaxation_times": {"field along a": 2.78, "field along c": 29.3, "mean": 11.6}}}, "its_mean_for_equal_paths": {"sign": "All 5 methods with a value have it negative, though they share that assumption.", "range_across_methods_1e-10_m3_C": 2.64, "as_percent_of_their_mean_size": 61.0, "equal_times_give_the_opposite_sign_in": ["r²SCAN", "PBEsol", "LAK", "HSE06", "r²SCAN with spin–orbit coupling"]}, "by_band_in_r²SCAN_for_equal_paths": {"about": "The bands near the Fermi level, upwards in energy, but for those with next to no part. Two that a screw axis sticks together on a face of the zone count as one.", "bands": [{"percent_of_the_conductivity": 0.0, "part_of_the_mean_Hall_coefficient_1e-10_m3_C": 0.011}, {"percent_of_the_conductivity": 49.3, "part_of_the_mean_Hall_coefficient_1e-10_m3_C": 15.2}, {"percent_of_the_conductivity": 48.7, "part_of_the_mean_Hall_coefficient_1e-10_m3_C": -18.8}, {"percent_of_the_conductivity": 2.0, "part_of_the_mean_Hall_coefficient_1e-10_m3_C": -1.07}]}, "magnetoresistance": {"about": "The rise of the resistivity in a field, in % and to no finer than 0.001, for equal paths. It depends only on the field times the path. A mean is over fields and currents along x, y and z. These values have no lab check.", "transverse_mean": {"r²SCAN": {"100 T nm": 4.5, "1000 T nm": 100.0}, "PBEsol": {"100 T nm": 4.5, "1000 T nm": 99.0}, "LAK": {"100 T nm": 4.5, "1000 T nm": 98.0}, "HSE06": {"100 T nm": 4.0, "1000 T nm": 81.0}, "r²SCAN with spin–orbit coupling": {"100 T nm": 4.5, "1000 T nm": 100.0}}, "longitudinal_mean": {"r²SCAN": {"100 T nm": 2.0, "1000 T nm": 30.0}, "PBEsol": {"100 T nm": 2.0, "1000 T nm": 32.0}, "LAK": {"100 T nm": 2.1, "1000 T nm": 29.0}, "HSE06": {"100 T nm": 1.8, "1000 T nm": 24.0}, "r²SCAN with spin–orbit coupling": {"100 T nm": 2.0, "1000 T nm": 30.0}}, "in_r²SCAN_at_100_T_nm": {"field along x": {"current along x": 2.4, "current along y": 5.3, "current along z": 4.5}, "field along y": {"current along x": 5.4, "current along y": 2.4, "current along z": 4.5}, "field along z": {"current along x": 3.6, "current along y": 3.6, "current along z": 1.2}}}, "Fermi_surface": {"r²SCAN": {"rho_lambda_1e-16_ohm_m2": {"along a": 40.1, "along c": 42.5, "mean": 40.9}, "mean_speed_1e5_m_s": 2.47, "ballistic_conductance_1e15_S_m2": {"(0001)": 0.167, "(10-10)": 0.183, "(11-20)": 0.181, "(10-11)": 0.187}}, "PBEsol": {"rho_lambda_1e-16_ohm_m2": {"along a": 37.5, "along c": 37.6, "mean": 37.5}, "mean_speed_1e5_m_s": 2.37, "ballistic_conductance_1e15_S_m2": {"(0001)": 0.186, "(10-10)": 0.197, "(11-20)": 0.195, "(10-11)": 0.204}}, "LAK": {"rho_lambda_1e-16_ohm_m2": {"along a": 42.0, "along c": 45.0, "mean": 42.9}, "mean_speed_1e5_m_s": 2.5, "ballistic_conductance_1e15_S_m2": {"(0001)": 0.159, "(10-10)": 0.175, "(11-20)": 0.173, "(10-11)": 0.178}}, "HSE06": {"rho_lambda_1e-16_ohm_m2": {"along a": 45.2, "along c": 48.8, "mean": 46.3}, "mean_speed_1e5_m_s": 3.1, "ballistic_conductance_1e15_S_m2": {"(0001)": 0.144, "(10-10)": 0.161, "(11-20)": 0.16, "(10-11)": 0.165}}, "r²SCAN with spin–orbit coupling": {"rho_lambda_1e-16_ohm_m2": {"along a": 40.9, "along c": 43.0, "mean": 41.6}, "mean_speed_1e5_m_s": 2.44, "ballistic_conductance_1e15_S_m2": {"(0001)": 0.165, "(10-10)": 0.179, "(11-20)": 0.178, "(10-11)": 0.184}}}, "at_0_K": {"Hall_coefficient_1e-10_m3_C": {"r²SCAN": {"equal_mean_free_paths": {"field along a": -15.1, "field along c": -1.48, "mean": -10.6}, "equal_relaxation_times": {"field along a": 2.8, "field along c": 22.9, "mean": 9.52}}, "LAK": {"equal_mean_free_paths": {"field along a": -12.0, "field along c": 0.852, "mean": -7.71}, "equal_relaxation_times": {"field along a": 4.67, "field along c": 27.8, "mean": 12.4}}, "HSE06": {"equal_mean_free_paths": {"field along a": -27.4, "field along c": 13.0, "mean": -13.9}, "equal_relaxation_times": {"field along a": 5.92, "field along c": 38.8, "mean": 16.9}}, "r²SCAN with spin–orbit coupling": {"equal_mean_free_paths": {"field along a": -15.2, "field along c": 0.353, "mean": -10.0}, "equal_relaxation_times": {"field along a": 1.2, "field along c": 24.1, "mean": 8.84}}}, "largest_change_of_a_component_with_finer_meshes_and_sheets_in_r²SCAN": {"equal_mean_free_paths": {"1e-10_m3_C": 0.008, "percent_of_the_largest_component": 0.1}, "equal_relaxation_times": {"1e-10_m3_C": 0.076, "percent_of_the_largest_component": 0.3}}}, "copper_calculated_likewise": {"Hall_coefficient_at_295_K_1e-10_m3_C": {"with_the_phonons'_scattering": {"r²SCAN": -0.399, "PBEsol": -0.389, "RPBE": -0.477}, "equal_mean_free_paths": {"r²SCAN": -0.357, "PBEsol": -0.358, "LAK": -0.35, "HSE06": -0.375}, "equal_relaxation_times": {"r²SCAN": -0.452, "PBEsol": -0.453, "LAK": -0.444, "HSE06": -0.472}}, "transverse_magnetoresistance_at_100_T_nm_percent": {"r²SCAN": 0.027, "PBEsol": 0.027, "LAK": 0.027, "HSE06": 0.028}}, "structure_in_r²SCAN": {"conventional_cell": {"lengths_A": [7.8561, 7.8561, 8.5536], "angles_deg": [90.0, 90.0, 120.0]}, "primitive_vectors_A": [[7.8561, 0.0, 0.0], [-3.9281, 6.8036, 0.0], [0.0, 0.0, 8.5536]], "fractional_sites": [["La", 0.0, 0.0, 0.2312], ["La", 0.0, 0.0, 0.7688], ["La", 0.5004, 0.4996, 0.2177], ["La", 0.5004, 0.0009, 0.2177], ["La", 0.9991, 0.4996, 0.2177], ["La", 0.5004, 0.4996, 0.7823], ["La", 0.5004, 0.0009, 0.7823], ["La", 0.9991, 0.4996, 0.7823], ["B", 0.1397, 0.8603, 0.0], ["B", 0.1397, 0.2795, 0.0], ["B", 0.7205, 0.8603, 0.0], ["B", 0.263, 0.737, 0.0], ["B", 0.263, 0.526, 0.0], ["B", 0.474, 0.737, 0.0], ["B", 0.7371, 0.2629, 0.0], ["B", 0.7371, 0.4742, 0.0], ["B", 0.5258, 0.2629, 0.0], ["B", 0.8606, 0.1394, 0.0], ["B", 0.8606, 0.7213, 0.0], ["B", 0.2787, 0.1394, 0.0], ["Br", 0.3333, 0.6667, 0.5], ["Br", 0.8308, 0.1692, 0.5], ["Br", 0.8308, 0.6615, 0.5], ["Br", 0.3385, 0.1692, 0.5]]}, "notes_on_the_results": {"doubts": ["In HSE06 the program warned of a possible lower state, with a gap or unpaired spins, though true metals can get that warning too. None was searched for.", "The mean Hall coefficient's sign depends on the scattering: r²SCAN's for equal paths is the opposite of that for equal times, and so may be wrong.", "In r²SCAN its bands' parts of the mean Hall coefficient for equal paths nearly cancel, so unequal scattering could change even its sign.", "In HSE06 the Hall tensor's terms change sharply with energy, which our row of energies may not resolve, so at 295 K it may be 10% off or more."]}, "run_times": ["relaxation of the crystal in our DFT code, with no result as it ran out of memory: 810 s on 32 vCPUs (AMD EPYC 9755).", "r²SCAN relaxation of the crystal, with a search for lower electronic states, in our DFT code (24 atoms): 150 s on one H100.", "r²SCAN Fermi sheets at 295 K, with their orbits in a magnetic field, in our DFT code, in which at least one calculation stopped for want of memory: 886 s on 16 vCPUs (Intel Xeon).", "r²SCAN Fermi sheets at 295 K, with their orbits in a magnetic field, in our DFT code (24 atoms): 288 s on 16 vCPUs (Intel Xeon).", "r²SCAN Fermi sheets at 0 K, with their orbits in a magnetic field, in our DFT code, 2 runs (24 atoms): 118 to 209 s each on 16 vCPUs (Intel Xeon).", "PBEsol Fermi sheets at 295 K, with their orbits in a magnetic field, in our DFT code, in which at least one calculation stopped for want of memory: 332 s on 16 vCPUs (Intel Xeon).", "PBEsol Fermi sheets at 295 K, with their orbits in a magnetic field, in our DFT code (24 atoms): 236 s on 16 vCPUs (AMD EPYC 9755).", "LAK Fermi sheets at 295 K, with their orbits in a magnetic field, in our DFT code, in which at least one calculation stopped for want of memory: 444 s on 16 vCPUs (Intel Xeon).", "LAK Fermi sheets at 295 K, with their orbits in a magnetic field, in our DFT code (24 atoms): 236 s on 16 vCPUs (Intel Xeon).", "LAK Fermi sheets at 0 K, with their orbits in a magnetic field, in our DFT code (24 atoms): 110 s on 16 vCPUs (Intel Xeon).", "HSE06 Fermi sheets at 295 K, with their orbits in a magnetic field, in our DFT code, in which at least one calculation stopped for want of memory: 701 s on 16 vCPUs (Intel Xeon).", "HSE06 Fermi sheets at 295 K, with their orbits in a magnetic field, in our DFT code (24 atoms): 111 s on 16 vCPUs (Intel Xeon).", "HSE06 Fermi sheets at 0 K, with their orbits in a magnetic field, in our DFT code (24 atoms): 384 s on 16 vCPUs (Intel Xeon).", "r²SCAN with spin–orbit coupling Fermi sheets at 295 K, with their orbits in a magnetic field, in our DFT code, in which at least one calculation stopped for want of memory: 2,857 s on 16 vCPUs (Intel Xeon).", "r²SCAN with spin–orbit coupling Fermi sheets at 295 K, with their orbits in a magnetic field, in our DFT code (24 atoms): 477 s on 16 vCPUs (AMD EPYC).", "r²SCAN with spin–orbit coupling Fermi sheets at 0 K, with their orbits in a magnetic field, in our DFT code (24 atoms): 521 s on 16 vCPUs (AMD EPYC 9755).", "r²SCAN Fermi sheets at 295 K, for the sum over their triangles, in our DFT code, in which at least one calculation stopped for want of memory: 352 s on 16 vCPUs (Intel Xeon).", "r²SCAN Fermi sheets at 295 K, for the sum over their triangles, in our DFT code (24 atoms): 625 s on 32 vCPUs (AMD EPYC).", "PBEsol Fermi sheets at 295 K, for the sum over their triangles, in our DFT code (24 atoms): 1,621 s on 16 vCPUs (Intel Xeon).", "LAK Fermi sheets at 295 K, for the sum over their triangles, in our DFT code, in which at least one calculation stopped for want of memory: 789 s on 16 vCPUs (Intel Xeon).", "LAK Fermi sheets at 295 K, for the sum over their triangles, in our DFT code (24 atoms): 479 s on 32 vCPUs (AMD EPYC).", "HSE06 Fermi sheets at 295 K, for the sum over their triangles, in our DFT code (24 atoms): 1,619 s on 16 vCPUs (Intel Xeon).", "r²SCAN with spin–orbit coupling Fermi sheets at 295 K, for the sum over their triangles, in our DFT code, in which at least one calculation stopped for want of memory: 1,124 s on 16 vCPUs (Intel Xeon).", "r²SCAN with spin–orbit coupling Fermi sheets at 295 K, for the sum over their triangles, in our DFT code, in which at least one calculation stopped for want of memory: 772 s on 32 vCPUs (AMD EPYC).", "r²SCAN with spin–orbit coupling Fermi sheets at 295 K, for the sum over their triangles, in our DFT code (24 atoms): 2,391 s on 32 vCPUs (AMD EPYC)."]}